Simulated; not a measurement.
{"step": "BF* + H* → HF* + B*", "face": "Rh(100)", "about": "Part of a network of reactions for the thermal atomic layer deposition of Rh on itself. The slab was cut from the crystal at rev-vdW-DF2's lattice (a = 3.811 Å), and is 7.6 Å thick, with its lowest 60% of atoms held. In rev-vdW-DF2 its surface energy is 14% above that of the lowest face that was tried, (111). In rev-vdW-DF2's tests of this slab with Cl, CO and an adatom, a finer k-mesh than the energies' moved an energy of adsorption by up to 0.01 eV (0.6%), a wider cell (where the site was the same) by 0.007 eV (0.4%), and more held layers by 0.02 eV (1.1%), where the percentages are of those energies' mean size.", "method": "Plane-wave PAW DFT in our DFT code. rev-vdW-DF2 made the structures and vibrations, from starts that learned potentials proposed, and r²SCAN+rVV10, optB88-vdW and RPBE are single points on those structures. optB88-vdW is close kin to rev-vdW-DF2, so their agreement shows little, and RPBE has no dispersion, so it binds large fragments too weakly. A star marks what is adsorbed. Each fragment is alone in its cell on a clean face, where a film that grows is crowded and rough. Energies are electronic, with no zero-point energy unless they say so. The slab is Rh80, with its lowest 48 atoms held, in a cell of 1.16 nm² by 22.5 Å, with a dipole correction. Its k-mesh is 2×2 shifted for structures and 3×3 for energies, which are extrapolated from a Gaussian smearing of 0.2 eV. Each energy had a search for lower electronic states. rev-vdW-DF2's also tested for a magnet, and the other methods have spin only where it found one. Wavenumbers are with the slab held still, so by the reduced mass the stretch of a bond to one of its atoms is too low, by up to about half where that atom is much the lighter. Reactants and products are each at their lowest found, and apart, from runs that aren't among those timed here. Atoms count as bonded within 1.22 times the sum of their covalent radii plus 0.1 Å, and hollows of different stacking aren't told apart.", "search": "The learned potential PET-MAD began 18 scans and 40 guesses with the bonds half made, and refined the lowest, which it also tried at 24 other places. Another learned potential climbed from 32 copies of the lowest tops. DFT tried 2 of the lowest paths, and a lower one may exist. Moves between sites and conformers are taken to be faster than the step. One calculator jumped between all these structures, which is the likely cause of any warning on its trajectory's energy.", "known_errors": ["Against 15 barriers of small molecules on Ru, Rh, Ir and NiAl, derived from measurements (three are those of functionals that match molecular beams, one of them RPBE), the mean absolute error was 0.41 eV (46% of the mean size) in rev-vdW-DF2, 0.50 (55%) in r²SCAN+rVV10, 0.35 (39%) in optB88-vdW and 0.16 (18%) in RPBE. On average rev-vdW-DF2 put the 7 from the gas 0.56 eV (77%) too low, the 5 splittings on the surface 0.29 eV (31%) too low and the 3 recombinations 0.28 eV (22%) too high. In rev-vdW-DF2, 29 differences between them of over 0.2 eV (0.87 on average) were 58% off, and 86% had the right sign. So rev-vdW-DF2 missed our pass mark (0.2 eV and 25%, with differences under 50% off and 85% right in sign). RPBE met it. Trends between faces are barely tested. No measured case had a halogen, a precursor or a large ligand, or was on Mo or a silicide.", "A random 162 steps were searched again on PET-MAD alone, about three times as hard and from another seed. In rev-vdW-DF2 its top was over 0.1 eV lower (about 14% of a typical barrier) in 24, and that much higher in 11. Only 10 of the lower ones were converged saddles that lead to the products, and those were at most 0.5 eV lower.", "As a test of the program alone, VASP made r²SCAN+rVV10 single points on the same structures for 1099 steps of smaller fragments without spin. Its barriers differed from our DFT code's by a mean 0.004 eV (0.6% of their mean size), and by at most 0.03."], "outcome": "The top is a saddle that was converged on DFT's forces, with a negative curvature along its mode. DFT relaxations from its two sides gave the structures before and after it. Those could stop at 0.05 eV/Å, so either may be a shelf and no true minimum.", "top_above_the_reactants_eV": {"rev-vdW-DF2": 2.0, "r²SCAN+rVV10": 2.15, "optB88-vdW": 2.07, "RPBE": 2.0, "range": "0.15 eV, 7% of their mean size (0.15 eV without RPBE)"}, "reaction_energy_eV": {"rev-vdW-DF2": 1.42, "r²SCAN+rVV10": 1.44, "optB88-vdW": 1.45, "RPBE": 1.26, "range": "0.19 eV, 14% of their mean size (0.03 eV without RPBE)", "signs": "agree"}, "rates": {"about": "By transition-state theory, at kT/h over the highest in free energy of the top and the two sides, with no tunnelling, diffusion or count of equivalent paths. Where two fragments meet, a constant is per site, and is to be multiplied by both coverages. The adsorbate's atoms vibrate harmonically on a rigid slab, with imaginary modes and those under 50 cm⁻¹ raised to that, which understates the entropy of what is loosely bound.", "°C": [200, 300, 400], "forward": {"rev-vdW-DF2_zero_point_change_to_the_top_eV": -0.05, "rev-vdW-DF2_prefactor_over_the_top_at_300_°C_per_s": "6.2e+12", "log10_rate_constant_per_s": {"rev-vdW-DF2": [-8.1, -4.4, -1.8], "r²SCAN+rVV10": [-9.6, -5.7, -2.9], "optB88-vdW": [-8.8, -5.0, -2.4], "RPBE": [-8.1, -4.4, -1.8], "range": [1.5, 1.3, 1.1], "range_without_RPBE": [1.5, 1.3, 1.1]}}, "backward": {"rev-vdW-DF2_zero_point_change_to_the_top_eV": -0.09, "rev-vdW-DF2_prefactor_over_the_top_at_300_°C_per_s": "1.5e+11", "log10_rate_constant_per_s": {"rev-vdW-DF2": [5.9, 6.8, 7.4], "r²SCAN+rVV10": [4.7, 5.8, 6.5], "optB88-vdW": [5.5, 6.5, 7.1], "RPBE": [4.2, 5.4, 6.2], "range": [1.7, 1.4, 1.2], "range_without_RPBE": [1.2, 1.0, 0.9]}}}, "in_rev-vdW-DF2": {"apart": {"BF*": "B to 4 Rh", "H*": "H to 2 Rh", "B*": "B to 5 Rh", "HF*": "no bond to the slab"}, "along_the_path": {"before": {"eV_against_the_top_on_the_structures_mesh": -1.95, "parting_B1–F2_Å": 1.33, "forming_F2–H3_Å": 4.05, "bonded": "B to 4 Rh; H to 2 Rh"}, "top": {"eV_against_the_top_on_the_structures_mesh": 0.0, "parting_B1–F2_Å": 1.69, "forming_F2–H3_Å": 1.1, "bonded": "B to 4 Rh; H to 1 Rh"}, "after": {"eV_against_the_top_on_the_structures_mesh": -0.6, "parting_B1–F2_Å": 3.63, "forming_F2–H3_Å": 0.95, "bonded": "B to 5 Rh"}}, "at_the_top": {"bonds_to_the_slab_Å": {"B1–Rh(s)": [2.1, 2.12, 2.12, 2.12], "H3–Rh(s)": [2.0]}, "own_bonds_Å": {"B1–F2": 1.69, "F2–H3": 1.1}, "bader_charge_e": 0.28, "bader_charges_e": {"B1": 0.48, "F2": -0.71, "H3": 0.5}, "work_function_eV": {"clean": 5.37, "with_it": 5.42}, "d_band_centre_of_the_bonded_atoms_when_clean_eV": -1.69, "largest_move_of_a_slab_atom_Å": 0.08, "wavenumbers_cm-1": "789i 110 160 294 418 476 535 604 1547", "structure_Å": "B1 0.00 0.00 0.93; F2 -0.35 -0.35 2.55; H3 -1.02 -1.02 2.00; Rh(s) 1.36 -1.36 0.05; Rh(s) 1.35 1.35 0.07; Rh(s) -1.37 -1.37 0.06; Rh(s) -1.36 1.36 0.05"}}, "run_times": ["a search for a fragment's poses with the learned potential PET-MAD (82 atoms): 143 s on 16 vCPUs (AMD EPYC).", "a search for a step's saddles with the learned potential PET-MAD (83 atoms): 1,612 s on 16 vCPUs (AMD EPYC).", "rev-vdW-DF2 search for a saddle and its ends in our DFT code, with the learned potential PET-MAD choosing the steps (83 atoms): 938 s on 16 vCPUs (AMD EPYC).", "rev-vdW-DF2 relaxation of a slab in our DFT code (80 atoms): 67 s on 16 vCPUs (Intel Xeon).", "rev-vdW-DF2 single point on a slab in our DFT code, with a search for lower electronic states, 3 runs (80 to 83 atoms): 26 to 606 s each on 16 vCPUs (AMD EPYC).", "r²SCAN+rVV10 single point on a slab in our DFT code, with a search for lower electronic states, 2 runs (80 to 83 atoms): 175 to 309 s each on 16 vCPUs (AMD EPYC, Intel Xeon).", "optB88-vdW single point on a slab in our DFT code, with a search for lower electronic states, 2 runs (80 to 83 atoms): 84 to 98 s each on 16 vCPUs (Intel Xeon).", "RPBE single point on a slab in our DFT code, with a search for lower electronic states, 2 runs (80 to 83 atoms): 41 to 45 s each on 16 vCPUs (AMD EPYC, Intel Xeon).", "searches for saddles and their ends with a learned potential, and not DFT (83 atoms): 20 s on one shared H100.", "rev-vdW-DF2 force constants of an adsorbate by finite differences in our DFT code (83 atoms): 625 s on 16 vCPUs (Intel Xeon)."]}